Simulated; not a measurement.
{"formula": "Sr6MgAg5", "space_group": "Immm", "property": "orbital make-up of the electronic states", "method": {"name": "r²SCAN, with Löwdin's projections of the states", "program": "our DFT code", "known_error": "In our tests on 61 crystals, our DFT code and VASP agreed within 0.05 eV on a centre and 1 point on a share nine times in ten, but another choice of orbitals often changes a share by 10 to 60% of itself, and typically moves a centre by 0.1 eV, or by 0.3 for an early metal's d and 0.7 for a metal's p."}, "notes": ["Our DFT code projects the states on free atoms' orbitals, made orthogonal by Löwdin's method, and our own script averages over energy, so counts and shares are approximate.", "A shell's centre is the mean energy of the middle 80% of its filled states, over all its element's atoms, and its marks are the means around their 10% and 90% points. Its count includes its share of the bonds, so a formally empty shell has one too.", "Energies are from the Fermi level, and states are counted down to −12 eV. A shell may have gaps between its marks, so its centre is a mean and needn't be a level. Weight in a distant band can pull a mark far out, and the centre too.", "Densities of states are of both spins, and are converged to about 5%, except beside narrow peaks and in dips. Those at the Fermi level are averaged over about 0.1 eV, so beside a steep edge they take in its tail.", "The rest of the states lies in shells that aren't named, such as most elements' outer s, or in no orbital, as between the atoms. Most metals' empty p shells aren't projected on, so their neighbours' counts and shares take in part of that weight.", "The empty d shell of Sr is projected on for the shares, and not for the counts.", "The d shell of Sr is wide enough to take in part of the neighbours' states, so its weight at the Fermi level can be too high."], "structure": {"cell": {"a": 5.573, "b": 7.918, "c": 16.676}, "sites": [["Sr", "4g", 0, 0.2619, 0], ["Sr", "8l", 0, 0.2446, 0.329], ["Mg", "2b", 0, 0.5, 0.5], ["Ag", "2c", 0.5, 0.5, 0], ["Ag", "4i", 0, 0, 0.155], ["Ag", "4j", 0.5, 0, 0.3327]], "relaxed_in": "r²SCAN", "starting_structure": "a calculated one from the Alexandria database"}, "values": {"filled_shells": {"Ag 4d": {"electrons_per_atom": 9.9, "centre_eV": -4.84, "lower_mark_eV": -5.0, "upper_mark_eV": -4.6}}, "states_at_the_fermi_level_per_eV_per_atom": 0.91, "mean_states_per_eV_per_atom_in_ranges_from_the_fermi_level": {"−1.5 to 0 eV": 0.39, "−0.3 to 0 eV": 0.82, "0 to 0.3 eV": 0.8, "0 to 1.5 eV": 0.66}, "shares_at_the_fermi_level_percent": {"Sr 4d": 64, "Ag 4d": 2, "the rest": 34}, "states_at_the_fermi_level_per_eV_per_atom_of_its_element": {"Sr 4d": 1.17, "Ag 4d": 0.039}}, "ground_state": {"method": "r²SCAN", "program": "our DFT code", "energy_above_hull_meV_per_atom": 74, "magnetic_order": "none"}, "notes_on_the_results": {"notes": ["Within 1.5 eV of the Fermi level the density of states, per eV and atom and averaged over about 0.1 eV, is highest (0.91) at the Fermi level. Within 1.5 eV of the Fermi level it is lowest (0.20) at the lower end of that range."]}, "run_times": {"this_property": ["Our DFT code, r²SCAN single point with density of states, 2 runs (12 atoms, 7×7×7 k-mesh, 13×13×13 k-mesh for the density of states): 60 to 67 s each on 16 vCPUs (AMD EPYC).", "Of these, the runs added for the analysis of the shells (methods run: r²SCAN) used 18 vCPU-minutes.", "Of these, the runs added for the analysis of the Fermi level (methods run: r²SCAN) used 16 vCPU-minutes.", "A calculation may also rest on runs that weren't added for it."]}}